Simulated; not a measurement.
{"formula": "Y3Pt2Al9", "space_group": "Immm", "property": "relaxed structure and formation energy", "method": {"name": "r²SCAN", "program": "dft", "known_error": "On alloys and other crystals with few anions or none in our tests, it missed measured formation enthalpies by 0.05 eV per atom and volumes by 1.5% on average. Its competing phases and elements may have used any of our builds. Put on one zero, their energies agreed within 0.13 meV per atom in nine of ten, but about one magnetic run in fifty ended in another state."}, "notes": ["A learned potential took the relaxation's first steps, and DFT finished it. No distortion of lower symmetry was looked for, except any that an order of spins or orbitals brings, so the crystal may be unstable against one.", "The values with spin–orbit coupling rest on a further run, with no atom moved. All the others leave it out.", "The hull is built from a list of measured and predicted phases of these elements, in the same method. Most of those were relaxed by a learned potential and then loosely by DFT, which in a few left the potential's cell as it was.", "In our tests the cohesive energies of 22 transition metals missed by 0.4 eV per atom on average, and a compound carries its elements' errors in proportion.", "The states at the Fermi level are averaged over about 0.1 eV.", "A label such as Y1 counts that element's sites, in the structure's order.", "The formation energy is relative to hcp Y (ferromagnetic in r²SCAN, unlike the real metal; the moments lower that metal by about 40 meV per Y atom), fcc Pt and fcc Al.", "Our list of phases has no other structure of this formula, so none was compared."], "structure": {"cell": {"a": 4.235, "b": 10.021, "c": 12.309}, "sites": [["Y", "2a", 0, 0, 0], ["Y", "4i", 0, 0, 0.3122], ["Pt", "4h", 0, 0.2136, 0.5], ["Al", "2d", 0.5, 0, 0.5], ["Al", "8l", 0, 0.2822, 0.125], ["Al", "8l", 0, 0.3687, 0.3385]], "relaxed_in": "r²SCAN", "before_relaxation": {"source": "a calculated one from the Alexandria database", "space_group": "Immm", "cell": {"a": 4.256, "b": 10.067, "c": 12.329}, "sites": [["Y", "2a", 0, 0, 0], ["Y", "4i", 0, 0, 0.3115], ["Pt", "4h", 0, 0.2107, 0.5], ["Al", "2d", 0.5, 0, 0.5], ["Al", "8l", 0, 0.282, 0.1268], ["Al", "8l", 0, 0.3698, 0.3396]]}}, "values": {"formation_energy_eV_per_atom": -0.768, "energy_above_hull_meV_per_atom": 62, "cohesive_energy_eV_per_atom": 4.77, "band_gap_eV": 0.0, "states_at_fermi_level_per_eV_per_atom": 0.33, "unenhanced_sommerfeld_coefficient_mJ_per_K2_per_mol_of_atoms": 0.78, "density_g_per_cm3": 5.72, "volume_Å3_per_atom": 18.66, "magnetic_order": "none", "formation_energy_with_spin_orbit_eV_per_atom": -0.763, "band_gap_with_spin_orbit_eV": 0.0, "states_at_fermi_level_with_spin_orbit_per_eV_per_atom": 0.34, "dimensions_of_bonding": 3, "is_polar": false, "nearest_neighbours_Å": {"Pt–Al": 2.52, "Al–Al": 2.63, "Y–Al": 3.11}, "neighbours": {"Y1": "12 Al (8 at 3.19 and 4 at 3.22 Å)", "Y2": "14 Al (10 at 3.11 to 3.14 and 4 at 3.65 to 3.71 Å) and 2 Pt at 3.15 Å", "Pt": "8 Al (2 at 2.52, 4 at 2.62 and 2 at 3.01 Å) and 2 Y at 3.15 Å", "Al1": "4 Al at 2.67 Å, 4 Pt at 3.01 Å and 4 Y at 3.13 Å [distorted cuboctahedron]", "Al2": "2 Pt at 2.62 Å, 5 Al at 2.64 to 3.08 Å and 4 Y (2 at 3.14, 1 at 3.22 and 1 at 3.65 Å)", "Al3": "1 Pt at 2.52 Å, 4 Al (1 at 2.63, 2 at 2.64 and 1 at 2.77 Å) and 4 Y (2 at 3.11 and 2 at 3.19 Å)"}, "shortest_distances_of_other_pairs_Å": {"Y–Y": 3.84}, "lowest_mixture_of_other_formulas": [{"formula": "Y4Pt9Al24", "space_group": "P-1", "share_of_atoms": 0.495, "formation_energy_eV_per_atom": -0.993, "structure_is_by_analogy": true}, {"formula": "YAl2", "space_group": "Fd-3m", "share_of_atoms": 0.415, "formation_energy_eV_per_atom": -0.581, "structure_is_from": "the Materials Project"}, {"formula": "YPtAl2", "space_group": "Cmcm", "share_of_atoms": 0.089, "formation_energy_eV_per_atom": -1.08, "structure_is_by_analogy": true}], "energy_above_that_mixture_meV_per_atom": 62}, "notes_on_the_results": {"notes": ["No lower state came from starting with parallel or opposed spins."]}, "run_times": {"relaxation_and_ground_state": ["The learned potential PET-MAD, first guess at the structure, which DFT may not use (14 atoms): 14 s on 4 vCPUs (AMD EPYC).", "r²SCAN single point, 4 runs (14 atoms): from 7 s (180 k-points, light settings) to 15 s (40 k-points, spin-polarised) on 4 vCPUs (AMD EPYC), summing to 41 s.", "r²SCAN single point, 10 runs: from 7 s (14 atoms, 135 k-points, spin-polarised, light settings) to 20 s (28 atoms, 90 k-points, spin-polarised, light settings) on 16 vCPUs (AMD EPYC), summing to 2.0 min.", "r²SCAN relaxation, 2 runs (14 atoms, 5 steps): 8 s (135 k-points) and 16 s (375 k-points) on 16 vCPUs (AMD EPYC).", "r²SCAN single point with band energies (14 atoms, 160 k-points, bands at 166 k-points): 9 s on 16 vCPUs (AMD EPYC).", "r²SCAN single point with density of states (14 atoms, 81 k-points, 648-point k-mesh for the density of states): 11 s on 16 vCPUs (AMD EPYC).", "r²SCAN+SOC single point with density of states (14 atoms, 81 k-points, 648-point k-mesh for the density of states): 25 s on 16 vCPUs (AMD EPYC).", "Together these used 55 vCPU-minutes."]}}